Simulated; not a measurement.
{"formula": "Sr2ZnRuO6", "space_group": "C2/m", "property": "magnetic moments under pressure", "method": {"name": "r²SCAN, from cells of slightly less and more volume with the shape and atoms relaxed, at 0 K", "program": "dft", "known_error": "In our tests of r²SCAN on three strongly magnetic metals, the net moment's fall with pressure was within 12% of the measured one in two of them, but three times too small in YFe₂, and in 29 crystals whose d ln m/d ln V was 1 or more, another meta-GGA found no magnetic order in half, and typically differed by a factor of two in the rest."}, "notes": ["The remaining notes are on the crystal's structure and ground state.", "Without a U, r²SCAN can turn an insulating oxide or halide with moments into a metal.", "r²SCAN can give a metal moments that are too large, or that the real one lacks, and can choose the wrong order."], "caution": "Some of these results are doubtful; see the notes after them.", "structure": {"cell": {"a": 9.626, "b": 5.556, "c": 5.621, "beta": 125.56}, "sites": [["Sr", "4i", 0.2502, 0, 0.7479], ["Zn", "2a", 0, 0, 0], ["Ru", "2d", 0, 0.5, 0.5], ["O", "4i", 0.2591, 0, 0.2064], ["O", "8j", 0.0279, 0.2579, 0.2883]], "relaxed_in": "r²SCAN", "starting_structure": "a calculated one from the Alexandria database"}, "values": {"log_moment_slope_with_log_volume": 0.06, "hydrostatic_bulk_modulus_GPa": 149}, "ground_state": {"method": "r²SCAN", "program": "dft", "energy_above_hull_meV_per_atom": 11, "magnetic_order": "ferromagnetic"}, "notes_on_the_results": {"notes": ["With 2% less and more volume (steps of 0.02 in ln V), and the shape and atoms relaxed, in the same magnetic order, the pressure changes by +3.12 and −2.84 GPa, which is a bulk modulus of 149 GPa. Each 1% of volume changes a by 0.33%, b by 0.35% and c by 0.29%, and the angles too.", "The integral of the spin density's size, which is 0.21 μB per atom, changes by −0.11% when squeezed and by +0.11% when stretched, so d ln m/d ln V is 0.06. The net moment doesn't change.", "Its elastic constants didn't settle whether the structure is mechanically stable, and these results are for it with its symmetry kept.", "The remaining notes are on the crystal's structure and ground state.", "The ground state leaves out spin–orbit coupling, which is strong on Ru, and can change or remove the moments, and with them the order and any gap."]}, "run_times": {"this_property": ["r²SCAN relaxation in a fixed cell, 7 runs (10 atoms, 700 k-points, spin-polarised): from 24 s (2 steps) to 40 s (4 steps) on 16 vCPUs (AMD EPYC), summing to 3.9 min."]}}